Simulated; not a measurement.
{"formula": "Li8NpO6", "space_group": "R-3", "property": "orbital make-up of the electronic states", "method": {"name": "r²SCAN+U (U = 1 eV on Np), with Löwdin's projections of the states", "program": "dft", "known_error": "We haven't tested it with a U on an f shell, and without a U another choice of orbitals often changes a share by 10 to 60% of itself, and typically moves a centre by 0.1 eV, or by 0.3 for an early metal's d and 0.7 for a metal's p."}, "notes": ["The DFT code projects the states on free atoms' orbitals, made orthogonal by Löwdin's method, and our own script averages over energy, so counts and shares are approximate.", "A shell's centre is the mean energy of the middle 80% of its filled states, over all its element's atoms, and its marks are the means around their 10% and 90% points. Its count includes its share of the bonds, so a formally empty shell has one too.", "What a shell has below the lowest energy that is counted, as in the 2s bands of N, O and F, is left out, so its count can be short.", "Energies are from the valence-band top, and states are counted down to −12 eV. A shell may have gaps between its marks, so its centre is a mean and needn't be a level. Weight in a distant band can pull a mark far out, and the centre too.", "The U lowers the filled states of the shell that it acts on and raises the empty ones, so these figures depend on its size.", "In reality the 5f states of Np are much changed by spin–orbit coupling and by correlation, which are left out, so their figures are only a rough guide.", "The shares of the highest filled and the lowest empty state are means over any states that are degenerate with them. Those within 0.3 eV can differ, since a flatter band nearby can outweigh that state.", "The rest of the states lies in shells that aren't named, such as most elements' outer s, or in no orbital, as between the atoms. Most metals' empty p shells aren't projected on, so their neighbours' counts and shares take in part of that weight.", "The d shell of Np is wide enough to take in part of the neighbours' states, so its weight in the filled states can be too high.", "The remaining notes are on the crystal's structure and ground state.", "The ground state's moments on neptunium are the spins alone, without the orbital moments that spin–orbit coupling brings. The real moments on neptunium, and their order, may be quite different, or they may vanish.", "r²SCAN+U can choose the wrong magnetic order, or give one to a crystal that really has none."], "caution": "The crystal's structure or ground state is in some doubt; see the notes after the results.", "values": {"filled_shells": {"Np 6d": {"electrons_per_atom": 1.6, "centre_eV": -4.09, "lower_mark_eV": -4.7, "upper_mark_eV": -3.2}, "Np 5f": {"electrons_per_atom": 3.8, "centre_eV": -0.88, "lower_mark_eV": -3.3, "upper_mark_eV": 0.0}, "O 2p": {"electrons_per_atom": 5.2, "centre_eV": -3.14, "lower_mark_eV": -4.3, "upper_mark_eV": -2.2}}, "shares_within_0.3_eV_of_the_valence_band_top_percent": {"Np 5f": 83, "O 2p": 15, "the rest": 2}, "shares_within_0.3_eV_of_the_conduction_band_bottom_percent": {"Np 5f": 93, "O 2p": 4, "the rest": 3}, "shares_of_the_highest_filled_state_percent": {"Np 5f": 80, "O 2p": 19, "the rest": 1}, "shares_of_the_lowest_empty_state_percent": {"Np 5f": 96, "O 2p": 1, "the rest": 3}, "other_spins_edge_below_the_valence_band_top_eV": 1.84, "other_spins_edge_above_the_conduction_band_bottom_eV": 0.22, "top_and_bottom_have_opposite_spins": false}, "structure": {"cell": {"a": 5.589, "c": 16.065}, "sites": [["Li", "6c", 0, 0, 0.3583], ["Li", "18f", 0.0236, 0.3778, 0.8757], ["Np", "3a", 0, 0, 0], ["O", "18f", 0.0062, 0.3567, 0.7525]], "relaxed_in": "r²SCAN+U (U = 1 eV on Np)", "starting_structure": "a calculated one from the Open Quantum Materials Database"}, "ground_state": {"method": "r²SCAN+U", "program": "dft", "energy_above_hull_meV_per_atom": 11, "magnetic_order": "ferromagnetic", "kind_of_order_is_decided_in_this_method": false}, "notes_on_the_results": {"notes": ["The remaining notes are on the crystal's structure and ground state.", "The magnetic order is undecided, since the lowest states are too close to rank with confidence.", "The electrons with a U may settle in several states, and this is the lowest that a search found in this cell."]}, "run_times": {"this_property": ["r²SCAN+U single point with density of states (15 atoms, 6×6×6 k-mesh, 12×12×12 k-mesh for the density of states, spin-polarised): 62 s on 16 vCPUs (Intel Xeon)."]}}